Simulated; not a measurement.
{"formula": "C9H10N4S2", "space_group": "P-1", "property": "orbital make-up of the electronic states", "method": {"name": "r²SCAN+rVV10, with Löwdin's projections of the states", "program": "our DFT code", "known_error": "In our tests on 61 crystals, our DFT code and VASP agreed within 0.05 eV on a centre and 1 point on a share nine times in ten, but another choice of orbitals often changes a share by 10 to 60% of itself, and typically moves a centre by 0.1 eV, or by 0.3 for an early metal's d and 0.7 for a metal's p."}, "notes": ["Our DFT code projects the states on free atoms' orbitals, made orthogonal by Löwdin's method, and our own script averages over energy, so counts and shares are approximate.", "A shell's centre is the mean energy of the middle 80% of its filled states, over all its element's atoms, and its marks are the means around their 10% and 90% points. Its count includes its share of the bonds, so a formally empty shell has one too.", "Energies are from the valence-band top, and states are counted down to −12 eV. A shell may have gaps between its marks, so its centre is a mean and needn't be a level. Weight in a distant band can pull a mark far out, and the centre too.", "The shares of the highest filled and the lowest empty state are means over any states that are degenerate with them. Those within 0.3 eV can differ, since a flatter band nearby can outweigh that state.", "The rest of the states lies in shells that aren't named, such as most elements' outer s, or in no orbital, as between the atoms.", "The remaining notes are on the crystal's structure and ground state.", "In a crystal of molecules, the gap in r²SCAN+rVV10 was typically 35 to 45% narrower than by G₀W₀ in our tests."], "caution": "Some of these results are doubtful; see the notes after them.", "values": {"filled_shells": {"C 2p": {"electrons_per_atom": 2.7, "centre_eV": -5.58, "lower_mark_eV": -9.7, "upper_mark_eV": -1.1}, "H 1s": {"electrons_per_atom": 0.6, "centre_eV": -6.83, "lower_mark_eV": -10.2, "upper_mark_eV": -4.4}, "N 2p": {"electrons_per_atom": 3.6, "centre_eV": -5.28, "lower_mark_eV": -10.3, "upper_mark_eV": -1.3}, "S 3p": {"electrons_per_atom": 3.8, "centre_eV": -4.13, "lower_mark_eV": -8.1, "upper_mark_eV": -1.3}}, "shares_within_0.3_eV_of_the_valence_band_top_percent": {"C 2p": 45, "N 2p": 40, "S 3p": 13, "the rest": 2}, "shares_within_0.3_eV_of_the_conduction_band_bottom_percent": {"C 2p": 63, "S 3p": 15, "N 2p": 6, "H 1s": 2, "the rest": 14}, "shares_of_the_highest_filled_state_percent": {"C 2p": 44, "N 2p": 41, "S 3p": 13, "the rest": 2}, "shares_of_the_lowest_empty_state_percent": {"C 2p": 61, "S 3p": 14, "N 2p": 7, "H 1s": 4, "the rest": 14}}, "structure": {"cell": {"a": 6.81, "b": 9.19, "c": 9.471, "alpha": 68.49, "beta": 72.32, "gamma": 73.67}, "sites": [["C", "2i", 0.0264, 0.176, 0.4811], ["C", "2i", 0.0875, 0.7186, 0.4414], ["C", "2i", 0.1881, 0.3624, 0.0768], ["C", "2i", 0.205, 0.0777, 0.0789], ["C", "2i", 0.2578, 0.2393, 0.0133], ["C", "2i", 0.2644, 0.1551, 0.607], ["C", "2i", 0.2729, 0.6456, 0.9447], ["C", "2i", 0.3871, 0.7151, 0.8038], ["C", "2i", 0.3945, 0.4344, 0.8433], ["H", "2i", 0.0308, 0.856, 0.5962], ["H", "2i", 0.0883, 0.3717, 0.1871], ["H", "2i", 0.0948, 0.063, 0.1918], ["H", "2i", 0.1328, 0.0578, 0.0004], ["H", "2i", 0.1859, 0.6993, 0.035], ["H", "2i", 0.2437, 0.6504, 0.4458], ["H", "2i", 0.3441, -0.0162, 0.0932], ["H", "2i", 0.4147, 0.8356, 0.7585], ["H", "2i", 0.4626, 0.1632, 0.7251], ["H", "2i", 0.4306, 0.958, 0.4016], ["N", "2i", 0.2241, 0.1044, 0.5072], ["N", "2i", 0.2768, 0.4875, 0.9667], ["N", "2i", 0.3879, 0.2851, 0.8668], ["N", "2i", 0.4437, 0.1064, 0.6566], ["S", "2i", 0.0573, 0.2968, 0.6726], ["S", "2i", 0.5057, 0.5845, 0.6939]], "relaxed_in": "r²SCAN+rVV10", "starting_structure": "a measured one from the Crystallography Open Database"}, "ground_state": {"method": "r²SCAN+rVV10", "program": "our DFT code", "energy_above_hull_meV_per_atom": 216, "magnetic_order": "none"}, "notes_on_the_results": {"notes": ["What a shell has below the lowest energy that is counted, as in the 2s bands of N, O and F, is left out, so its count can be short. That limit may run through a band here, so the marks and centres of H 1s and N 2p may depend on it."]}, "run_times": {"this_property": ["Our DFT code, r²SCAN+rVV10 single point with density of states (50 atoms, 36 k-points, 441-point k-mesh for the density of states): 89 s on 16 vCPUs (AMD EPYC)."]}}